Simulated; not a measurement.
{"material": "Si₀.₃₁₂₅Ge₀.₆₅₆₂₅Sn₀.₀₃₁₂₅/Si on Si(001)", "family": "junctions of silicon, germanium and tin", "design": {"substrate": "Si", "face": "001", "first": "Si0.3125Ge0.65625Sn0.03125", "second": "Si"}, "junction": "Si₀.₃₁₂₅Ge₀.₆₅₆₂₅Sn₀.₀₃₁₂₅/Si on Si(001)", "substrate": "Si", "face": "001", "method": "VASP. Each layer is strained to the substrate's lattice and relaxed in r²SCAN+rVV10. Its band edges are HSE06's, plus the shift that spin–orbit coupling gives the valence edge in r²SCAN. A superlattice of the two, relaxed in r²SCAN, lines them up. An alloy's conduction edge is the centre of its lowest unfolded valley. Its valence edge comes from the centre of its cell's three top levels, split again by the standard three-band formula, with its parents' calculated splitting under this strain and the cell's own strength of spin–orbit coupling.", "check_against_measurements": {"summary": "Against 19 measured junctions on (001), the barrier for holes missed by 0.10 eV on average, which passed narrowly. Most were measured by only one laboratory each, 17 have pure silicon as one side, and only three differ in tin, by up to 10%. The four barriers for electrons all join silicon to alloys with at most 35% germanium, so those in germanium-rich or tin alloys are unchecked, as are junctions of germanium with its tin alloys, the (110) face and the gaps.", "properties": {"barrier for holes": {"bar": "met", "least_change_taken_as_resolved": "0.2 eV"}, "barrier for electrons": {"bar": "missed, with only four measured junctions against the six needed, though those were 0.05 eV off on average", "least_change_taken_as_resolved": "0.2 eV"}}}, "limits": "The atoms are at rest and the interfaces abrupt. Each layer is taken as coherent and uniform, whether or not it could be grown so. This method's gaps are mostly too small, by up to about 0.3 eV in cubic III–V compounds, 0.5 in cubic II–VI ones and 0.9 in ZnO, so it can close a narrow gap that is really open. Against the centre of the top levels in cells of 256 atoms, in r²SCAN without spin–orbit coupling, an alloy's valence edge was mostly within 0.04 eV, but up to 0.12 too low in alloys of very unlike anions, whose highest, partly localised level lay up to 0.18 above it. The small cell also mixes the valleys, so the conduction edge can lie 0.3 eV above the cell's lowest level, and is then uncertain by about 0.1.", "definition": "A barrier is the step in energy that a carrier meets in passing from the first layer into the second, as the mean of the superlattice's two interfaces. For electrons it is the second layer's conduction edge less the first's, and for holes the first layer's valence edge less the second's.", "barriers_eV": {"HSE06": {"electrons": -0.229, "holes": 0.743}, "HSE06 with spin–orbit coupling": {"electrons": -0.229, "holes": 0.809}}, "alignment_as_calculated": "of type II, with electrons in the second layer and holes in the first, whose edges lie 0.31 eV apart", "first_layer": {"material": "Si0.3125Ge0.65625Sn0.03125", "cell": "one special quasirandom structure of 32 atoms", "unstrained_a_by_Vegards_law_A": 5.61, "mean_strain_in_plane_percent": -3.17, "strain_along_growth_axis_percent": 2.1, "mean_tensile_stress_in_plane_GPa": -5.2, "mean_bond_lengths_A": {"Ge–Ge": 2.412, "Ge–Sn": 2.532, "Si–Ge": 2.375, "Si–Si": 2.336, "Si–Sn": 2.504}, "band_gap_eV": {"HSE06": 0.624, "HSE06 with spin–orbit coupling": 0.542}, "HSE06_valleys_above_conduction_edge_eV": {"Δ": [0.0, 0.0, 0.45], "X": [0.13, 0.14, 0.54], "L": [0.41, 0.42, 0.43, 0.43], "Γ": [1.36]}, "splitting_of_top_two_valence_bands_from_its_parents_under_this_strain_eV": 0.132, "small_cells_own_highest_level_above_the_valence_edge_eV": 0.015, "structure_before_relaxing": {"cell_A": [[7.682, 0.0, 0.0], [0.0, 7.682, 0.0], [0.0, 0.0, 11.565]], "symbols": ["Si", "Ge", "Ge", "Ge", "Ge", "Ge", "Ge", "Ge", "Si", "Si", "Ge", "Ge", "Ge", "Ge", "Ge", "Ge", "Si", "Si", "Si", "Si", "Ge", "Ge", "Ge", "Si", "Ge", "Ge", "Ge", "Si", "Ge", "Si", "Ge", "Sn"], "positions_A": [[0.0, 0.0, 0.723], [1.92, 0.0, 2.168], [1.92, 1.92, 3.614], [0.0, 1.92, 5.06], [0.0, 0.0, 6.505], [1.92, 0.0, 7.951], [1.92, 1.92, 9.397], [0.0, 1.92, 10.842], [0.0, 3.841, 0.723], [1.92, 3.841, 2.168], [1.92, 5.762, 3.614], [0.0, 5.762, 5.06], [0.0, 3.841, 6.505], [1.92, 3.841, 7.951], [1.92, 5.762, 9.397], [0.0, 5.762, 10.842], [3.841, 0.0, 0.723], [5.762, 0.0, 2.168], [5.762, 1.92, 3.614], [3.841, 1.92, 5.06], [3.841, 0.0, 6.505], [5.762, 0.0, 7.951], [5.762, 1.92, 9.397], [3.841, 1.92, 10.842], [3.841, 3.841, 0.723], [5.762, 3.841, 2.168], [5.762, 5.762, 3.614], [3.841, 5.762, 5.06], [3.841, 3.841, 6.505], [5.762, 3.841, 7.951], [5.762, 5.762, 9.397], [3.841, 5.762, 10.842]]}, "structure_after_relaxing": {"cell_A": [[7.682, 0.0, 0.0], [0.0, 7.682, 0.0], [0.0, 0.0, 11.456]], "symbols": ["Si", "Ge", "Ge", "Ge", "Ge", "Ge", "Ge", "Ge", "Si", "Si", "Ge", "Ge", "Ge", "Ge", "Ge", "Ge", "Si", "Si", "Si", "Si", "Ge", "Ge", "Ge", "Si", "Ge", "Ge", "Ge", "Si", "Ge", "Si", "Ge", "Sn"], "positions_A": [[-0.032, 0.005, 0.744], [1.914, 0.019, 2.134], [1.925, 1.949, 3.588], [-0.032, 1.92, 4.972], [0.0, 0.027, 6.416], [1.916, 0.029, 7.848], [1.95, 1.913, 9.358], [-0.005, 1.924, 10.791], [0.019, 3.838, 0.75], [1.889, 3.825, 2.155], [1.946, 5.736, 3.565], [-0.003, 5.759, 5.005], [-0.034, 3.81, 6.439], [1.919, 3.81, 7.853], [1.836, 5.767, 9.243], [-0.01, 5.758, 10.786], [3.877, 0.116, 0.801], [5.771, 0.045, 2.159], [5.752, 1.895, 3.582], [3.866, 1.924, 4.97], [3.841, 0.004, 6.382], [5.766, 0.022, 7.853], [5.735, 1.946, 9.331], [3.849, 1.901, 10.78], [3.818, 3.73, 0.804], [5.794, 3.802, 2.179], [5.736, 5.794, 3.562], [3.845, 5.756, 4.994], [3.875, 3.834, 6.406], [5.763, 3.813, 7.856], [5.847, 5.729, 9.216], [3.852, 5.783, 10.77]]}}, "second_layer": {"material": "Si", "cell": "four atoms", "unstrained_a_by_Vegards_law_A": 5.432, "mean_strain_in_plane_percent": 0.0, "strain_along_growth_axis_percent": 0.0, "mean_tensile_stress_in_plane_GPa": 0.0, "mean_bond_lengths_A": {"Si–Si": 2.352}, "band_gap_eV": {"HSE06": 1.138, "HSE06 with spin–orbit coupling": 1.123}, "HSE06_valleys_above_conduction_edge_eV": {"Δ": [-0.0, -0.0, 0.0], "X": [0.15, 0.15, 0.15], "L": [1.1, 1.1, 1.1, 1.1], "Γ": [2.18]}, "r2SCAN_splitting_of_top_two_valence_bands_eV": 0.0, "structure_before_relaxing": {"cell_A": [[3.841, 0.0, 0.0], [0.0, 3.841, 0.0], [0.0, 0.0, 5.432]], "symbols": ["Si", "Si", "Si", "Si"], "positions_A": [[0.0, 0.0, 0.679], [1.92, 0.0, 2.037], [1.92, 1.92, 3.395], [0.0, 1.92, 4.753]]}, "structure_after_relaxing": {"cell_A": [[3.841, 0.0, 0.0], [0.0, 3.841, 0.0], [0.0, 0.0, 5.432]], "symbols": ["Si", "Si", "Si", "Si"], "positions_A": [[0.0, 0.0, 0.679], [1.92, 0.0, 2.037], [1.92, 1.92, 3.395], [0.0, 1.92, 4.753]]}}, "superlattice_before_relaxing": {"cell_A": [[7.682, 0.0, 0.0], [0.0, 7.682, 0.0], [0.0, 0.0, 33.479]], "symbols": ["Si", "Ge", "Ge", "Ge", "Ge", "Ge", "Ge", "Ge", "Si", "Si", "Ge", "Ge", "Ge", "Ge", "Ge", "Ge", "Si", "Si", "Si", "Si", "Ge", "Ge", "Ge", "Si", "Ge", "Ge", "Ge", "Si", "Ge", "Si", "Ge", "Sn", "Si", "Ge", "Ge", "Ge", "Si", "Si", "Ge", "Ge", "Si", "Si", "Si", "Si", "Ge", "Ge", "Ge", "Si", "Si", "Si", "Si", "Si", "Si", "Si", "Si", "Si", "Si", "Si", "Si", "Si", "Si", "Si", "Si", "Si", "Si", "Si", "Si", "Si", "Si", "Si", "Si", "Si", "Si", "Si", "Si", "Si", "Si", "Si", "Si", "Si", "Si", "Si", "Si", "Si", "Si", "Si", "Si", "Si", "Si", "Si", "Si", "Si", "Si", "Si", "Si", "Si"], "positions_A": [[7.65, 0.005, 0.744], [1.914, 0.019, 2.134], [1.925, 1.949, 3.588], [7.65, 1.92, 4.972], [0.0, 0.027, 6.416], [1.916, 0.029, 7.848], [1.95, 1.913, 9.358], [7.677, 1.924, 10.791], [0.019, 3.838, 0.75], [1.889, 3.825, 2.155], [1.946, 5.736, 3.565], [7.679, 5.759, 5.005], [7.648, 3.81, 6.439], [1.919, 3.81, 7.853], [1.836, 5.767, 9.243], [7.672, 5.758, 10.786], [3.877, 0.116, 0.801], [5.771, 0.045, 2.159], [5.752, 1.895, 3.582], [3.866, 1.924, 4.97], [3.841, 0.004, 6.382], [5.766, 0.022, 7.853], [5.735, 1.946, 9.331], [3.849, 1.901, 10.78], [3.818, 3.73, 0.804], [5.794, 3.802, 2.179], [5.736, 5.794, 3.562], [3.845, 5.756, 4.994], [3.875, 3.834, 6.406], [5.763, 3.813, 7.856], [5.847, 5.729, 9.216], [3.852, 5.783, 10.77], [7.65, 0.005, 12.2], [1.914, 0.019, 13.589], [1.925, 1.949, 15.043], [7.65, 1.92, 16.428], [0.019, 3.838, 12.205], [1.889, 3.825, 13.611], [1.946, 5.736, 15.021], [7.679, 5.759, 16.461], [3.877, 0.116, 12.256], [5.771, 0.045, 13.615], [5.752, 1.895, 15.038], [3.866, 1.924, 16.425], [3.818, 3.73, 12.259], [5.794, 3.802, 13.634], [5.736, 5.794, 15.017], [3.845, 5.756, 16.45], [0.0, 0.0, 17.862], [1.92, 0.0, 19.22], [1.92, 1.92, 20.578], [0.0, 1.92, 21.936], [0.0, 0.0, 23.294], [1.92, 0.0, 24.652], [1.92, 1.92, 26.01], [0.0, 1.92, 27.368], [0.0, 0.0, 28.726], [1.92, 0.0, 30.084], [1.92, 1.92, 31.442], [0.0, 1.92, 32.8], [0.0, 3.841, 17.862], [1.92, 3.841, 19.22], [1.92, 5.762, 20.578], [0.0, 5.762, 21.936], [0.0, 3.841, 23.294], [1.92, 3.841, 24.652], [1.92, 5.762, 26.01], [0.0, 5.762, 27.368], [0.0, 3.841, 28.726], [1.92, 3.841, 30.084], [1.92, 5.762, 31.442], [0.0, 5.762, 32.8], [3.841, 0.0, 17.862], [5.762, 0.0, 19.22], [5.762, 1.92, 20.578], [3.841, 1.92, 21.936], [3.841, 0.0, 23.294], [5.762, 0.0, 24.652], [5.762, 1.92, 26.01], [3.841, 1.92, 27.368], [3.841, 0.0, 28.726], [5.762, 0.0, 30.084], [5.762, 1.92, 31.442], [3.841, 1.92, 32.8], [3.841, 3.841, 17.862], [5.762, 3.841, 19.22], [5.762, 5.762, 20.578], [3.841, 5.762, 21.936], [3.841, 3.841, 23.294], [5.762, 3.841, 24.652], [5.762, 5.762, 26.01], [3.841, 5.762, 27.368], [3.841, 3.841, 28.726], [5.762, 3.841, 30.084], [5.762, 5.762, 31.442], [3.841, 5.762, 32.8]]}, "superlattice_after_relaxing": {"cell_A": [[7.682, 0.0, 0.0], [0.0, 7.682, 0.0], [0.0, 0.0, 33.479]], "symbols": ["Si", "Ge", "Ge", "Ge", "Ge", "Ge", "Ge", "Ge", "Si", "Si", "Ge", "Ge", "Ge", "Ge", "Ge", "Ge", "Si", "Si", "Si", "Si", "Ge", "Ge", "Ge", "Si", "Ge", "Ge", "Ge", "Si", "Ge", "Si", "Ge", "Sn", "Si", "Ge", "Ge", "Ge", "Si", "Si", "Ge", "Ge", "Si", "Si", "Si", "Si", "Ge", "Ge", "Ge", "Si", "Si", "Si", "Si", "Si", "Si", "Si", "Si", "Si", "Si", "Si", "Si", "Si", "Si", "Si", "Si", "Si", "Si", "Si", "Si", "Si", "Si", "Si", "Si", "Si", "Si", "Si", "Si", "Si", "Si", "Si", "Si", "Si", "Si", "Si", "Si", "Si", "Si", "Si", "Si", "Si", "Si", "Si", "Si", "Si", "Si", "Si", "Si", "Si"], "positions_A": [[7.654, 0.003, 0.738], [1.932, -0.008, 2.102], [1.958, 1.948, 3.528], [7.65, 1.92, 4.898], [0.0, 0.042, 6.386], [1.914, 0.035, 7.834], [1.952, 1.913, 9.357], [7.677, 1.926, 10.791], [0.018, 3.839, 0.732], [1.908, 3.846, 2.111], [1.942, 5.73, 3.556], [7.677, 5.756, 4.997], [7.647, 3.792, 6.411], [1.917, 3.804, 7.839], [1.836, 5.767, 9.233], [7.672, 5.757, 10.784], [3.867, -0.002, 0.709], [5.747, 0.019, 2.115], [5.722, 1.893, 3.52], [3.869, 1.923, 4.95], [3.842, 0.004, 6.367], [5.769, 0.027, 7.839], [5.734, 1.947, 9.329], [3.851, 1.903, 10.785], [3.818, 3.844, 0.7], [5.771, 3.821, 2.133], [5.738, 5.791, 3.548], [3.845, 5.753, 4.98], [3.877, 3.831, 6.393], [5.767, 3.807, 7.842], [5.849, 5.727, 9.204], [3.854, 5.782, 10.774], [7.648, 0.006, 12.201], [1.911, 0.026, 13.592], [1.911, 1.941, 15.072], [7.654, 1.913, 16.514], [0.02, 3.837, 12.214], [1.885, 3.82, 13.631], [1.947, 5.746, 15.023], [7.684, 5.77, 16.474], [3.883, 0.121, 12.265], [5.777, 0.052, 13.631], [5.769, 1.893, 15.076], [3.864, 1.92, 16.446], [3.819, 3.725, 12.277], [5.802, 3.797, 13.656], [5.736, 5.797, 15.03], [3.84, 5.764, 16.464], [0.002, -0.009, 17.899], [1.938, 0.002, 19.219], [1.929, 1.925, 20.575], [-0.0, 1.922, 21.929], [0.001, 0.001, 23.294], [1.918, 0.002, 24.662], [1.919, 1.922, 26.023], [-0.0, 1.924, 27.382], [-0.002, -0.0, 28.733], [1.911, -0.001, 30.097], [1.912, 1.91, 31.467], [0.0, 1.919, 32.847], [-0.009, 3.851, 17.884], [1.935, 3.841, 19.203], [1.933, 5.759, 20.573], [0.002, 5.762, 21.929], [-0.0, 3.842, 23.294], [1.918, 3.841, 24.661], [1.92, 5.762, 26.022], [-0.001, 5.759, 27.381], [0.002, 3.842, 28.747], [1.917, 3.843, 30.119], [1.91, 5.773, 31.473], [-0.006, 5.764, 32.852], [3.839, 0.004, 17.823], [5.745, -0.005, 19.217], [5.753, 1.92, 20.575], [3.841, 1.922, 21.944], [3.839, 0.002, 23.305], [5.763, 0.001, 24.661], [5.761, 1.923, 26.023], [3.84, 1.922, 27.386], [3.842, 0.0, 28.749], [5.77, 0.001, 30.104], [5.769, 1.921, 31.468], [3.84, 1.894, 32.808], [3.851, 3.839, 17.819], [5.748, 3.848, 19.221], [5.748, 5.763, 20.585], [3.838, 5.761, 21.951], [3.84, 3.84, 23.306], [5.763, 3.841, 24.66], [5.761, 5.76, 26.022], [3.84, 5.762, 27.385], [3.838, 3.842, 28.751], [5.764, 3.84, 30.105], [5.771, 5.762, 31.463], [3.846, 5.789, 32.805]]}, "run_times": ["r²SCAN+rVV10 relaxation of a strained layer in VASP, 2 runs (4 to 32 atoms): 43 to 1,883 s each on 16 vCPUs (AMD EPYC).", "r²SCAN and HSE06 levels of a strained layer in VASP, 2 runs (4 to 32 atoms): 32 to 1,910 s each on 16 vCPUs (Intel Xeon).", "r²SCAN levels of a strained layer, without and with spin–orbit coupling, in VASP, 2 runs (4 to 32 atoms): 29 to 1,002 s each on 16 vCPUs (AMD EPYC, Intel Xeon).", "r²SCAN relaxation of the superlattice in VASP (96 atoms): 976 s on 60 vCPUs (AMD EPYC)."]}